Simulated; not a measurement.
{"formula": "Zr2Pt2GaBi", "space_group": "I-42d", "property": "point defect", "of": {"defect": "C on Bi's site"}, "method": {"name": "DD-RSH-CAM supercell at one k-point, with the atoms held where r²SCAN left them after a search in PBEsol, and corrected for its size", "program": "VASP 6.6.1, with our DFT code for the band gap and the permittivities, and pydefect 0.10.1 for the correction", "known_error": "Four deep acceptors' levels were 0.4 to 1.2 eV deeper than measured."}, "notes": ["Charges from +1 to −1 were calculated, in a supercell of 60 atoms whose images lie 11.9 Å apart. There, at one mean-value k-point, away from Γ, VASP relaxed ten defect structures with PBEsol, and then, with r²SCAN, the best at each charge that the defect held. A relaxation stops, often at its first step in the second functional, once it is predicted to gain under 4 meV more in the first or 8 meV in the second, and that gain is counted. One that runs out of steps may have up to 50 meV left. The size correction (after Kumagai and Oba) uses a static permittivity of 22.", "Only the nearest neighbours are listed, so longer bonds may be left out.", "The remaining notes are on the crystal's structure and ground state.", "In an intermetallic compound, boride, carbide or silicide of a transition metal, the gap in r²SCAN can be too wide as well as too narrow.", "With spin–orbit coupling a gap in r²SCAN is usually too narrow, so it needn't be nearer the real one than the gap without."], "caution": "Some of these results are doubtful; see the notes after them.", "structure": {"cell": {"a": 6.359, "c": 12.672}, "sites": [["Zr", "8c", 0, 0, 0.2442], ["Pt", "8d", 0.2343, 0.25, 0.125], ["Ga", "4a", 0, 0, 0], ["Bi", "4b", 0, 0, 0.5]], "relaxed_in": "r²SCAN", "starting_structure": "a calculated one from the Open Quantum Materials Database"}, "values": {"host_band_gap_eV": 1.06, "stable_charges": null, "transition_levels": [{"charges": "+1/0", "above_valence_band_eV": null, "below_conduction_band_eV": null}, {"charges": "0/-1", "above_valence_band_eV": null, "below_conduction_band_eV": null}]}, "ground_state": {"method": "r²SCAN", "program": "our DFT code", "energy_above_hull_meV_per_atom": 0, "magnetic_order": "none"}, "notes_on_the_results": {"notes": ["VASP then ran DD-RSH-CAM on three of the defect's structures and on the perfect cell, with the atoms held. Those are the states that were stable in r²SCAN or might become so, and the hybrid hasn't tested any other charge. The valence-band top is the perfect cell's highest level, moved by r²SCAN's step from its k-point to the true top, and the gap of 1.1 eV is DD-RSH-CAM's by our DFT code. These values leave out spin–orbit coupling, which narrows the ground state's gap by 0.14 eV. DD-RSH-CAM's share of exact exchange falls from 100% at short range to 6% at long range, which is the inverse of the crystal's electronic permittivity, and is half way between at 0.4 Å. Where a band edge is made of d levels whose shell isn't full, DD-RSH-CAM's gap can be far too wide: by 1 to 3 eV in the monoxides from MnO to NiO (Liu et al., 2020, J. Phys.: Condens. Matter 32, 015502). In our tests it is 0.7 eV too wide in TiO₂, whose shell is empty, and in LiCoO₂, whose cobalt has no moment, it is 6.5 eV where HSE06 gives 4.2.", "A carrier is widely spread in the hybrid. In so small a cell its exchange with itself and the size correction then make its level too deep, so that isn't settled. In our tests such acceptors came out 0.15 to 0.35 eV deeper than measured.", "As the Fermi level rises through the gap, the defect's charge seems to go from +1 to 0, then −1. (+1/0) isn't settled, and came out 0.06 eV above the valence-band top and 1.00 eV below the conduction-band bottom. (0/−1) isn't settled, and came out 0.14 eV above the valence-band top and 0.92 eV below the conduction-band bottom.", "Counting from the valence-band top, the study from r²SCAN's energies, in HSE06's gap of 1.2 eV, has (0/−1) shallow, about 0.037 eV from the valence-band top by a hydrogen-like model.", "At a charge of −1, it has 4 Pt at 2.66 to 2.73 Å and 6 Zr at 3.00 to 3.15 Å, where Bi had 4 Pt at 2.81 Å and 6 Zr at 3.18 to 3.24 Å. At a charge of 0, with one unpaired electron and 61% of the atoms' spin on four Zr and one Pt, it has 3 Pt at 2.20 to 2.82 Å and 3 Zr at 2.55 to 2.91 Å, where Bi had 4 Pt at 2.81 Å and 6 Zr at 3.18 to 3.24 Å (of which 3 Zr are now 3.48 to 3.91 Å away and 1 Pt is now 3.66 Å away), and lies 0.9 Å off the site. At a charge of +1, it has 3 Pt at 2.13 to 2.78 Å and 3 Zr at 2.58 to 2.80 Å, where Bi had 4 Pt at 2.81 Å and 6 Zr at 3.18 to 3.24 Å (of which 3 Zr are now 3.65 to 3.97 Å away and 1 Pt is now 3.76 Å away), and lies 1.0 Å off the site.", "At a charge of +1 and 0 a carrier has a wide orbital, which in so small a cell gains up to 0.10 eV too much by exchange with itself, so it may be bound that much less."]}, "run_times": {"this_property": ["Our DFT code, r²SCAN DFPT permittivity and Born charges with their ground state (12 atoms, 5×5×5 k-mesh, further k-points of its own for the field's response): 46 s on 16 vCPUs (AMD EPYC).", "Our DFT code, RPA@r²SCAN dielectric matrix at one q-point with its ground state (12 atoms, 4 k-points, 1,069 empty bands, 150 eV screening cutoff): 31 s on 16 vCPUs (AMD EPYC).", "Our DFT code, DD-RSH-CAM single point (12 atoms, 75 k-points): 91 s on 16 vCPUs (Intel Xeon).", "Our DFT code, DD-RSH-CAM's screened stand-in single point with band energies (12 atoms, 75 k-points, bands at 1 k-point): 83 s on 16 vCPUs (AMD EPYC).", "Our DFT code, r²SCAN single point (12 atoms, 32 k-points): 12 s on 4 vCPUs (AMD EPYC).", "Our DFT code, HSE06 single point with band energies (12 atoms, 75 k-points, bands at 1 k-point): 83 s on 16 vCPUs (AMD EPYC).", "Our DFT code, r²SCAN single point with band energies (12 atoms, 75 k-points, bands at 4 k-points): 15 s on 4 vCPUs (AMD EPYC).", "Our DFT code, r²SCAN DFPT Γ-point phonons, permittivity and Born charges with their ground state (12 atoms, 5×5×5 k-mesh, further k-points of its own for the field's response): 84 s on 16 vCPUs (AMD EPYC).", "pydefect, finite-size charge corrections, 11 runs: 2 to 3 s each on 4 vCPUs (AMD EPYC), summing to 28 s.", "Its runs, timed or not, include those on the perfect crystal, and the semilocal search for the defect's structures."]}}